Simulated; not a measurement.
{"formula": "Cs2CeI4Cl2", "space_group": "C2/m", "property": "orbital make-up of the electronic states", "method": {"name": "r²SCAN+rVV10, with Löwdin's projections of the states", "program": "our DFT code", "known_error": "In our tests on 61 crystals, our DFT code and VASP agreed within 0.05 eV on a centre and 1 point on a share nine times in ten, but another choice of orbitals often changes a share by 10 to 60% of itself, and typically moves a centre by 0.1 eV, or by 0.3 for an early metal's d and 0.7 for a metal's p."}, "notes": ["Our DFT code projects the states on free atoms' orbitals, made orthogonal by Löwdin's method, and our own script averages over energy, so counts and shares are approximate.", "A shell's centre is the mean energy of the middle 80% of its filled states, over all its element's atoms, and its marks are the means around their 10% and 90% points. Its count includes its share of the bonds, so a formally empty shell has one too.", "Energies are from the valence-band top, and states are counted down to −12 eV, or −17 for Cs 5p, Ce 5d, I 5p and Cl 3p. A shell may have gaps between its marks, so its centre is a mean and needn't be a level. Weight in a distant band can pull a mark far out, and the centre too.", "The shares of the highest filled and the lowest empty state are means over any states that are degenerate with them. Those within 0.3 eV can differ, since a flatter band nearby can outweigh that state.", "The rest of the states lies in shells that aren't named, such as most elements' outer s, or in no orbital, as between the atoms. Most metals' empty p shells aren't projected on, so their neighbours' counts and shares take in part of that weight.", "The empty d shell of Cs isn't projected on, so the other atoms' shares take in part of that weight.", "The d shell of Ce is wide enough to take in part of the neighbours' states, so its weight in the filled states can be too high.", "These states are calculated without spin–orbit coupling, which would split Ce 4f, Cs 5p and I 5p.", "The remaining notes are on the crystal's structure and ground state.", "With spin–orbit coupling a gap in r²SCAN+rVV10 is usually too narrow, so it needn't be nearer the real one than the gap without."], "caution": "The crystal's structure or ground state is in some doubt; see the notes after the results.", "values": {"filled_shells": {"Cs 5p": {"electrons_per_atom": 6.0, "centre_eV": -7.11, "lower_mark_eV": -7.2, "upper_mark_eV": -7.1}, "Ce 5d": {"electrons_per_atom": 2.1, "centre_eV": null, "lower_mark_eV": null, "upper_mark_eV": -1.1}, "Ce 4f": {"electrons_per_atom": 1.0, "centre_eV": -0.9, "lower_mark_eV": -2.0, "upper_mark_eV": -0.3}, "I 5p": {"electrons_per_atom": 5.4, "centre_eV": -1.0, "lower_mark_eV": -2.1, "upper_mark_eV": -0.3}, "Cl 3p": {"electrons_per_atom": 5.4, "centre_eV": -2.16, "lower_mark_eV": -3.0, "upper_mark_eV": -1.1}}, "shares_within_0.3_eV_of_the_valence_band_top_percent": {"I 5p": 91, "Ce 4f": 5, "Cl 3p": 2, "Ce 5d": 1, "the rest": 1}, "shares_within_0.3_eV_of_the_conduction_band_bottom_percent": {"Ce 4f": 96, "I 5p": 3, "Cl 3p": 1}, "shares_of_the_highest_filled_state_percent": {"I 5p": 97, "Cl 3p": 1, "Ce 5d": 1, "the rest": 1}, "shares_of_the_lowest_empty_state_percent": {"Ce 4f": 100}}, "structure": {"cell": {"a": 13.465, "b": 8.322, "c": 6.696, "beta": 98.13}, "sites": [["Cs", "4i", 0.3408, 0, 0.7054], ["Ce", "2a", 0, 0, 0], ["I", "8j", 0.1031, 0.2571, 0.7839], ["Cl", "4i", 0.1507, 0, 0.288]], "relaxed_in": "r²SCAN+rVV10", "starting_structure": "a calculated one, made by putting other elements into a structure from the Materials Project or the Crystallography Open Database and relaxing it with the learned potential PET-OMat"}, "ground_state": {"method": "r²SCAN+rVV10", "program": "our DFT code", "energy_above_hull_meV_per_atom": 37, "magnetic_order": "none"}, "notes_on_the_results": {"notes": ["Part of Ce 5d lies far down, among the s bands, which pull its lower mark down to −12.2 eV, and can pull its centre too, which comes out at −3.07 eV, so neither is given as a value.", "The highest energy at which Cs 5p holds most of the states is −7.04 eV, and the next band begins 3.90 eV above that.", "The remaining notes are on the crystal's structure and ground state.", "At its size, the gap in r²SCAN+rVV10 is typically 20 to 40% too narrow, by our tests, and can be under half the real one."]}, "run_times": {"this_property": ["Our DFT code, r²SCAN+rVV10 single point with density of states (9 atoms, 80 k-points, 576-point k-mesh for the density of states): 30 s on 16 vCPUs (AMD EPYC)."]}}